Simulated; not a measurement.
{"formula": "GdOsRhSi2", "space_group": "I-4m2", "property": "plasma frequency and Fermi velocity", "method": {"name": "r²SCAN", "program": "The DFT code and BoltzTraP2 26.3.1", "known_error": "In our tests on 28 metals, its plasma frequencies missed the measured ones by 13% in the median and were mostly too high, most of all in the magnets Fe and FeSn, at 1.7 and 2.6 times the measured."}, "notes": ["BoltzTraP2 interpolated the bands from 988 irreducible k-points. The sums over the Fermi surface are at 300 K, without spin–orbit coupling. The plasma frequency is Drude's, unscreened. All electrons are taken to have one mean free path λ, which isn't calculated. Correlations that make electrons heavier are left out.", "These are the figures of the magnetic order that is given, and can change much with that order.", "The remaining notes are on the crystal's structure and ground state.", "r²SCAN can choose the wrong magnetic order in a metal."], "values": {"plasma_frequency_eV": 4.27, "rms_fermi_velocity_1e5_m_per_s": 6.08, "resistivity_times_mean_free_path_1e-16_ohm_m2": 17.2, "lowest_plasma_frequency_eV": 3.73, "highest_plasma_frequency_eV": 5.17, "resistivity_times_mean_free_path_along_best_axis_1e-16_ohm_m2": 11.7, "resistivity_times_mean_free_path_along_worst_axis_1e-16_ohm_m2": 22.3}, "structure": {"cell": {"a": 4.127, "c": 9.787}, "sites": [["Gd", "2a", 0, 0, 0], ["Os", "2c", 0, 0.5, 0.25], ["Rh", "2d", 0, 0.5, 0.75], ["Si", "4e", 0, 0, 0.3719]], "relaxed_in": "r²SCAN", "starting_structure": "a calculated one from the Open Quantum Materials Database"}, "ground_state": {"method": "r²SCAN", "program": "dft", "energy_above_hull_meV_per_atom": 0, "magnetic_order": "antiferromagnetic"}, "notes_on_the_results": {"notes": ["The plasma frequency is 3.73 eV in the ab plane and 5.17 along c, with a root mean square of 4.27. On their own k-mesh, these sums have 0.31 states per eV and atom at the Fermi level.", "The resistivity times λ is 22.3 × 10⁻¹⁶ Ω m² in the ab plane and 11.7 along c, with a harmonic mean of 17.2."]}, "run_times": {"this_property": ["r²SCAN single point with band energies, 6 runs (10 atoms, 576 k-points, spin-polarised): from 17 s (bands at 134 k-points) to 32 s (bands at 320 k-points) on 16 vCPUs (AMD EPYC), summing to 2.9 min.", "BoltzTraP2, band interpolation and Boltzmann transport, 3 runs (10 atoms, 12 bands): from 8 s (134 irreducible k-points) to 12 s (414 irreducible k-points) on 4 vCPUs, summing to 31 s.", "Together these used 48 vCPU-minutes."]}}